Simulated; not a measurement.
{"formula": "Rb4Ba2SnSb4", "space_group": "Cc", "property": "Mössbauer parameters", "of": {"nucleus": "119Sn"}, "method": {"name": "r²SCAN+rVV10", "program": "dft", "known_error": "In our tests its isomer shifts missed 27 measured ones by 0.12 mm/s on average, and its splittings were typically a quarter off, and too large for tin(II)."}, "notes": ["The parameters are for atoms at rest. Velocities are for the γ ray of 23.87 keV. The splitting has the sign of eQVzz, for the excited level's tabulated quadrupole moment Q of −132 mb (Stone, IAEA, INDC(NDS)-0833, 2021).", "The isomer shift is against CaSnO₃ or SnO₂, from the density at the nucleus by a straight line that is fitted to the measured shifts of 27 sites. How well it ranks similar crystals hasn't been tested.", "Spin–orbit coupling is left out, which can move the gradients at and beside Sn and Sb. In our tests it moved some heavy elements' by next to nothing, and Bi's in Bi₂Se₃ by over half.", "Where the asymmetry is near 1, the signs and Vzz's axis say little.", "The remaining notes are on the crystal's structure and ground state.", "Without spin–orbit coupling, a narrow gap in r²SCAN+rVV10 of a compound of Sb, Te, Hg or Tl can be too wide as well as too narrow.", "With spin–orbit coupling a gap in r²SCAN+rVV10 is usually too narrow, so it needn't be nearer the real one than the gap without."], "structure": {"cell": {"a": 11.487, "b": 19.724, "c": 8.353, "beta": 93.24}, "sites": [["Rb", "4a", 0, 0.0725, 0], ["Rb", "4a", 0.0188, 0.2612, 0.8357], ["Rb", "4a", 0.084, 0.4264, 0.5643], ["Rb", "4a", 0.2939, 0.3508, 0.0381], ["Ba", "4a", 0.0841, 0.2372, 0.331], ["Ba", "4a", 0.2995, 0.0195, 0.3416], ["Sn", "4a", 0.2956, 0.1651, 0.7186], ["Sb", "4a", 0.0957, 0.0947, 0.5852], ["Sb", "4a", 0.2896, 0.1584, 0.0616], ["Sb", "4a", 0.3016, 0.3008, 0.6128], ["Sb", "4a", 0.5012, 0.096, 0.6329]], "relaxed_in": "r²SCAN+rVV10", "starting_structure": "a guess, made by putting other elements into another crystal's structure, and relaxing or resizing it with learned potentials"}, "values": {"sites": {"Sn": {"isomer_shift_mm_per_s": 1.81, "quadrupole_splitting_mm_per_s": 0.28, "Vzz_1e21_V_per_m2": -3.05, "asymmetry": 0.87, "Vzz_axis": "towards a neighbouring Sb"}}}, "ground_state": {"method": "r²SCAN+rVV10", "program": "dft", "energy_above_hull_meV_per_atom": 0, "magnetic_order": "none"}, "notes_on_the_results": {"notes": ["By Löwdin's projections, Sn's valence shell holds 1.32 s and 2.48 p electrons, of which the p orbital along the axis of Vzz holds 0.83 electrons, and the two across it 0.82 each on average. These counts move charge from anions to cations, so they compare only between sites with like neighbours, and to about 0.03 electron. In our tests an imbalance of under 0.2 electron followed the gradient poorly. In a few test crystals an s electron was worth about +3.6 mm/s of shift, and a p electron −0.4."]}, "run_times": {"this_property": ["r²SCAN+rVV10 single point with electric field gradients (22 atoms, 48 k-points): 66 s on 16 vCPUs (Intel Xeon).", "r²SCAN+rVV10 single point (22 atoms, 48 k-points): 30 s on 16 vCPUs (AMD EPYC).", "Together these used 26 vCPU-minutes."]}}